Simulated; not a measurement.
{"formula": "CePd2Sn3", "space_group": "Pbcm", "property": "relaxed structure and formation energy", "method": {"name": "r²SCAN", "program": "dft", "known_error": "On alloys and other crystals with few anions or none in our tests, it missed measured formation enthalpies by 0.05 eV per atom and volumes by 1.5% on average. Its competing phases and elements may have used any of our builds. Put on one zero, their energies agreed within 0.13 meV per atom in nine of ten, but about one magnetic run in fifty ended in another state."}, "notes": ["A learned potential took the relaxation's first steps, and DFT finished it. No distortion of lower symmetry was looked for, except any that an order of spins or orbitals brings, so the crystal may be unstable against one.", "The hull is built from a list of measured and predicted phases of these elements, in the same method. Most of those were relaxed by a learned potential and then loosely by DFT, which in a few left the potential's cell as it was.", "In our tests the cohesive energies of 22 transition metals missed by 0.4 eV per atom on average, and a compound carries its elements' errors in proportion.", "The states at the Fermi level are averaged over about 0.1 eV.", "A label such as Pd1 counts that element's sites, in the structure's order.", "The formation energy is relative to fcc Ce, fcc Pd (ferromagnetic in r²SCAN, unlike the real metal; the moments lower that metal by about 10 meV per Pd atom) and grey Sn.", "Our list of phases has no other structure of this formula, so none was compared.", "r²SCAN leaves the 4f electron of trivalent Ce at the Fermi level, which can make an insulator a metal. A partly filled 4f shell has several states in r²SCAN, and a calculation can end in one that is up to 0.1 eV per atom above the lowest. r²SCAN puts grey tin, the reference for Sn, about 0.1 eV per atom too far below white tin, the metal (against the real difference in Mehl et al., arXiv:2010.07168). So a metal's formation energy can be about 0.1 eV too high for each Sn atom, as our fit to measured intermetallics also finds, with a wide scatter. That changes its energy above the hull only where elemental Sn is a competing phase.", "r²SCAN can give a metal moments that are too large, or that the real one lacks, and can choose the wrong order.", "The moment on Ce is the spin alone, without the orbital moment, which opposes the spin and is usually larger."], "caution": "Some of these results are doubtful; see the notes after them.", "structure": {"cell": {"a": 13.894, "b": 6.31, "c": 6.213}, "sites": [["Ce", "4d", 0.2015, 0.0131, 0.25], ["Pd", "4c", 0.4089, 0.25, 0], ["Pd", "4d", 0.1149, 0.5096, 0.25], ["Sn", "4c", 0.0024, 0.25, 0], ["Sn", "4d", 0.3044, 0.5137, 0.25], ["Sn", "4d", 0.4383, 0.8936, 0.25]], "relaxed_in": "r²SCAN", "before_relaxation": {"source": "a calculated one from the Materials Project", "space_group": "Pbcm", "cell": {"a": 13.958, "b": 6.323, "c": 6.202}, "sites": [["Ce", "4d", 0.2011, 0.0139, 0.25], ["Pd", "4c", 0.4069, 0.25, 0], ["Pd", "4d", 0.1163, 0.512, 0.25], ["Sn", "4c", 0.0035, 0.25, 0], ["Sn", "4d", 0.3046, 0.5187, 0.25], ["Sn", "4d", 0.4387, 0.8935, 0.25]]}}, "values": {"formation_energy_eV_per_atom": -0.693, "energy_above_hull_meV_per_atom": 0, "cohesive_energy_eV_per_atom": 4.35, "band_gap_eV": 0.0, "states_at_fermi_level_per_eV_per_atom": 0.41, "unenhanced_sommerfeld_coefficient_mJ_per_K2_per_mol_of_atoms": 0.96, "density_g_per_cm3": 8.65, "volume_Å3_per_atom": 22.7, "magnetic_order": "antiferromagnetic", "kind_of_order_is_decided_in_this_method": false, "net_moment_μB_per_formula_unit": 0.0, "dimensions_of_bonding": 3, "is_polar": false, "nearest_neighbours_Å": {"Pd–Sn": 2.63, "Ce–Pd": 3.33}, "neighbours": {"Ce": "6 Pd at 3.33 to 3.60 Å and 9 Sn at 3.38 to 3.63 Å", "Pd1": "6 Sn (2 at 2.70, 2 at 2.76 and 2 at 2.78 Å), 2 Pd at 3.11 Å and 2 Ce at 3.60 Å", "Pd2": "5 Sn (1 at 2.63, 2 at 2.71 and 2 at 2.75 Å) and 4 Ce (2 at 3.33, 1 at 3.36 and 1 at 3.40 Å)", "Sn1": "4 Pd (2 at 2.71 and 2 at 2.75 Å), 4 Sn (2 at 3.11 and 2 at 3.16 Å) and 4 Ce (2 at 3.51 and 2 at 3.63 Å) [distorted cuboctahedron]", "Sn2": "3 Pd (1 at 2.63 and 2 at 2.70 Å), 1 Sn at 3.03 Å and 4 Ce (2 at 3.42, 1 at 3.46 and 1 at 3.47 Å)", "Sn3": "4 Pd (2 at 2.76 and 2 at 2.78 Å), 1 Sn at 3.03 Å and 1 Ce at 3.38 Å"}, "lowest_mixture_of_other_formulas": [{"formula": "Ce3Pd4Sn6", "space_group": "Pnma", "share_of_atoms": 0.722, "formation_energy_eV_per_atom": -0.804, "structure_is_from": "the Materials Project"}, {"formula": "PdSn2", "space_group": "Fm-3m", "share_of_atoms": 0.167, "formation_energy_eV_per_atom": -0.338, "structure_is_by_analogy": true}, {"formula": "PdSn", "space_group": "Pnma", "share_of_atoms": 0.111, "formation_energy_eV_per_atom": -0.503, "structure_is_from": "the Materials Project"}], "energy_above_that_mixture_meV_per_atom": -1}, "notes_on_the_results": {"notes": ["The PdSn₂ in the mixture lies 7 meV per atom below a measured form, which is in space group I4_1/acd (COD 1536200).", "The relaxed crystal is itself among the listed phases, one from the Materials Project, and the Materials Project or the COD lists a sample in its space group.", "The magnetic order is undecided, since the lowest states are too close to rank with confidence.", "A further run with spin–orbit coupling didn't finish."]}, "run_times": {"relaxation_and_ground_state": ["r²SCAN single point, 13 runs (spin-polarised): from 2.3 min to 19 min (both of those: 48 atoms, 32 k-points, light settings) on 16 vCPUs (AMD EPYC), summing to 98 min.", "r²SCAN single point, 5 runs (24 atoms, 64 k-points, light settings): from 3.8 min to 15 min (both of those: spin-polarised) on 4 vCPUs, summing to 49 min.", "r²SCAN single point, 3 runs (48 atoms, spin-polarised): from 49 s (32 k-points, light settings) to 23 min (80 k-points) on one H100 GPU, summing to 40 min.", "r²SCAN single point (48 atoms, 32 k-points, spin-polarised, light settings): 16 min on 32 vCPUs (AMD EPYC).", "r²SCAN relaxation, 3 runs (spin-polarised): from 6.2 min (24 atoms, 72 k-points, 7 steps) to 40 min (48 atoms, 80 k-points, 4 steps) on 16 vCPUs (AMD EPYC), summing to 78 min.", "r²SCAN relaxation (48 atoms, 80 k-points, spin-polarised, 4 steps): 38 min on one H100 GPU.", "r²SCAN single point, with its SCF unconverged, 2 runs (48 atoms, 80 k-points, spin-polarised): 18 to 27 min each on 16 vCPUs (AMD EPYC).", "r²SCAN relaxation, with its SCF unconverged (48 atoms, 80 k-points, spin-polarised): 34 min on 16 vCPUs (AMD EPYC).", "r²SCAN single point with band energies, with its SCF unconverged, 2 runs (48 atoms, 80 k-points, bands at 90 k-points, spin-polarised): 75 min to 2.8 h each on 16 vCPUs (AMD EPYC).", "r²SCAN single point with band energies (48 atoms, 80 k-points, bands at 90 k-points, spin-polarised): 16 min on one H100 GPU.", "r²SCAN single point with density of states, with its SCF unconverged (48 atoms, 24 k-points, 192-point k-mesh for the density of states, spin-polarised): 14 min on 16 vCPUs (AMD EPYC).", "r²SCAN single point with density of states (48 atoms, 24 k-points, 192-point k-mesh for the density of states, spin-polarised): 68 min on 32 vCPUs (AMD EPYC).", "r²SCAN+SOC single point with density of states, unfinished (48 atoms, 24 k-points, 192-point k-mesh for the density of states): 6.8 h on 16 vCPUs (AMD EPYC).", "Together these used 293 vCPU-hours and 94 min of an H100."]}}